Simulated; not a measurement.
{"formula": "K3PbIrO6", "space_group": "R-3c", "property": "relaxed structure and formation energy", "method": {"name": "r²SCAN", "program": "dft", "known_error": "On oxides and halides in our tests, it missed measured formation enthalpies by 0.07 eV per atom and volumes by 1% on average. Its competing phases and elements may have used any of our builds. Put on one zero, their energies agreed within 0.13 meV per atom in nine of ten, but about one magnetic run in fifty ended in another state."}, "notes": ["A learned potential took the relaxation's first steps, and DFT finished it. No distortion of lower symmetry was looked for, except any that an order of spins or orbitals brings, so the crystal may be unstable against one.", "The values with spin–orbit coupling rest on a further run, with no atom moved and the spins started along c. All the others leave it out. In our tests on four compounds of Pb, formation energies lay 0.12 eV per atom below measured enthalpies on average without the coupling, and 0.03 below with it.", "The hull is built from a list of measured and predicted phases of these elements, in the same method. Most of those were relaxed by a learned potential and then loosely by DFT, which in a few left the potential's cell as it was.", "In our tests the cohesive energies of 22 transition metals missed by 0.4 eV per atom on average, and a compound carries its elements' errors in proportion.", "Without spin–orbit coupling, which lowers free atoms of Tl, Pb, Bi and Po, the cohesive energy is too high.", "The formation energy is relative to bcc K, fcc Pb, fcc Ir and O₂ molecules.", "Our list of phases has no other structure of this formula, so none was compared.", "Its two gaps alone don't show whether spin–orbit coupling has inverted the bands.", "With spin–orbit coupling a gap in r²SCAN is usually too narrow, unless the bands are inverted, so it needn't be nearer the real one than the gap without.", "The magnetic orders were compared without spin–orbit coupling, which is strong on Ir, and can change which is lowest.", "r²SCAN can choose the wrong magnetic order, or give one to a crystal that really has none."], "caution": "Some of these results are doubtful; see the notes after them.", "structure": {"cell": {"a": 10.289, "c": 11.745}, "sites": [["K", "18e", 0.361, 0, 0.25], ["Pb", "6a", 0, 0, 0.25], ["Ir", "6b", 0, 0, 0], ["O", "36f", 0.016, 0.155, 0.395]], "relaxed_in": "r²SCAN", "before_relaxation": {"source": "a guess, made by putting other elements into another crystal's structure, and relaxing or resizing it with learned potentials", "space_group": "R-3c", "cell": {"a": 10.314, "c": 11.73}, "sites": [["K", "18e", 0.3609, 0, 0.25], ["Pb", "6a", 0, 0, 0.25], ["Ir", "6b", 0, 0, 0], ["O", "36f", 0.0175, 0.1548, 0.3958]]}}, "values": {"formation_energy_eV_per_atom": -1.346, "energy_above_hull_meV_per_atom": 0, "cohesive_energy_eV_per_atom": 4.03, "band_gap_eV": 0.67, "gap_is_direct": false, "least_direct_gap_eV": 0.72, "density_g_per_cm3": 5.67, "volume_Å3_per_atom": 16.32, "magnetic_order": "antiferromagnetic", "kind_of_order_is_decided_in_this_method": true, "net_moment_μB_per_formula_unit": 0.0, "formation_energy_with_spin_orbit_eV_per_atom": -1.326, "band_gap_with_spin_orbit_eV": 0.46, "dimensions_of_bonding": 3, "is_polar": false, "nearest_neighbours_Å": {"Ir–O": 1.96, "Pb–O": 2.28, "K–O": 2.79}, "neighbours": {"K": "8 O (2 at 2.79, 4 at 2.84 and 2 at 2.90 Å)", "Pb": "6 O at 2.28 Å [distorted PbO₆ trigonal prism]", "Ir": "6 O at 1.96 Å [IrO₆ octahedron, angles 85 to 95°]", "O": "1 Ir at 1.96 Å, 1 Pb at 2.28 Å (Ir–O–Pb 87°) and 4 K (1 at 2.79, 2 at 2.84 and 1 at 2.90 Å)"}, "shortest_distances_of_other_pairs_Å": {"Pb–Ir": 2.94, "K–Ir": 3.44, "K–Pb": 3.71, "K–K": 3.83}, "lowest_mixture_of_other_formulas": [{"formula": "K2PbO3", "space_group": "P6_3/mcm", "share_of_atoms": 0.545, "formation_energy_eV_per_atom": -1.402, "structure_is_from": "the Materials Project"}, {"formula": "KIrO3", "space_group": "Pn-3", "share_of_atoms": 0.455, "formation_energy_eV_per_atom": -1.227, "structure_is_from": "the Materials Project"}], "energy_above_that_mixture_meV_per_atom": -24}, "notes_on_the_results": {"notes": ["Through its 6 O, Pb shares faces with 2 Ir. Through its 6 O, Ir shares faces with 2 Pb. That count leaves out K.", "The relaxed crystal is itself among the listed phases, one built by analogy with a form of K₃NaIrO₆.", "The band gap is indirect, from Γ to the zone-boundary point k = (0.5, 0, 0.5). The least direct gap lies at Γ. Here k is in the reciprocal axes of the conventional cell.", "Without a U, the gap in r²SCAN of a compound with moments on an open d shell can be several times too narrow."]}, "run_times": {"relaxation_and_ground_state": ["The learned potential PET-MAD, first guess at the structure, which DFT may not use (22 atoms): 18 s on 4 vCPUs (AMD EPYC).", "r²SCAN single point, 4 runs (22 atoms): from 15 s (54 k-points, spin-polarised, light settings) to 33 s (4×4×4 k-mesh, spin-polarised, light settings) on 4 vCPUs, summing to 86 s.", "r²SCAN single point, 8 runs (spin-polarised): from 12 s (22 atoms, 128 k-points) to 24 s (44 atoms, 32 k-points, light settings) on 16 vCPUs, summing to 2.2 min.", "r²SCAN relaxation (22 atoms, 54 k-points, spin-polarised, 6 steps): 19 s on 16 vCPUs (AMD EPYC).", "r²SCAN single point with band energies, 4 runs (22 atoms, spin-polarised): from 9 s (54 k-points, bands at 12 k-points) to 35 s (112 k-points, bands at 102 k-points) on 16 vCPUs (AMD EPYC), summing to 74 s.", "r²SCAN+SOC single point with band energies, 2 runs (22 atoms, 54 k-points): 24 s (bands at 12 k-points) and 58 s (with a search for the band edges over many further k-points) on 16 vCPUs.", "Together these used 90 vCPU-minutes."]}}